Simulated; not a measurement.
{"formula": "LiBiIn2Cl6", "space_group": "P2_1/c", "property": "electric field gradients and quadrupole couplings", "method": {"name": "r²SCAN+rVV10", "program": "dft", "known_error": "In our tests on 74 crystals, 83 quadrupole couplings of various elements lay typically 10% from the measured ones, and within 25% four times in five, though small ones can be far off."}, "notes": ["The gradients are for atoms at rest. Vzz is the tensor's principal value of largest size. A coupling is the size of eQVzz/h, for the isotope's tabulated quadrupole moment Q (Stone, IAEA, INDC(NDS)-0833, 2021, and for Bi arXiv:2503.19488). A site's number counts its element's sites in the structure's order. The gradients are calculated with harder PAW data than usual, which can change the gradients at elements other than Bi by about a tenth.", "Spin–orbit coupling is left out, which can move the gradients at and beside Bi and In. In our tests it moved some heavy elements' by next to nothing, and Bi's in Bi₂Se₃ by over half.", "The remaining notes are on the crystal's structure and ground state.", "Without spin–orbit coupling, the gap in r²SCAN+rVV10 of a compound of Pb, Bi or Po can be far wider than the real one, as it is in PbTe and Bi₂Te₃.", "With spin–orbit coupling a gap in r²SCAN+rVV10 is usually too narrow, so it needn't be nearer the real one than the gap without."], "caution": "Some of these results are doubtful; see the notes after them.", "values": {"sites": {"Li": {"Vzz_1e21_V_per_m2": -0.011, "asymmetry": 0.97, "isotope": "7Li", "quadrupole_coupling_size_MHz": 0.011, "highest_NQR_line_MHz": 0.006}, "Bi": {"Vzz_1e21_V_per_m2": 1.97, "asymmetry": 0.37, "Vzz_axis": "towards a neighbouring Cl", "isotope": "209Bi", "quadrupole_coupling_size_MHz": 20.1, "highest_NQR_line_MHz": 3.31}, "In": {"Vzz_1e21_V_per_m2": -1.4, "asymmetry": 0.84, "isotope": "115In", "quadrupole_coupling_size_MHz": 26.1, "highest_NQR_line_MHz": 4.09}, "Cl1": {"Vzz_1e21_V_per_m2": 8.36, "asymmetry": 0.08, "isotope": "35Cl", "quadrupole_coupling_size_MHz": 16.5, "highest_NQR_line_MHz": 8.27}, "Cl2": {"Vzz_1e21_V_per_m2": 8.82, "asymmetry": 0.09, "isotope": "35Cl", "quadrupole_coupling_size_MHz": 17.4, "highest_NQR_line_MHz": 8.72}, "Cl3": {"Vzz_1e21_V_per_m2": 8.18, "asymmetry": 0.27, "isotope": "35Cl", "quadrupole_coupling_size_MHz": 16.2, "highest_NQR_line_MHz": 8.18}}}, "structure": {"cell": {"a": 7.069, "b": 7.34, "c": 12.488, "beta": 124.22}, "sites": [["Li", "2a", 0, 0, 0], ["Bi", "2d", 0.5, 0, 0.5], ["In", "4e", 0.2338, 0.0625, 0.7485], ["Cl", "4e", 0.1504, 0.2045, 0.4646], ["Cl", "4e", 0.2643, 0.6904, 0.4657], ["Cl", "4e", 0.3183, 0.0089, 0.2427]], "relaxed_in": "r²SCAN+rVV10", "starting_structure": "a calculated one from the Alexandria database"}, "ground_state": {"method": "r²SCAN+rVV10", "program": "dft", "energy_above_hull_meV_per_atom": 96, "magnetic_order": "none"}, "notes_on_the_results": {"notes": ["By Löwdin's projections, Bi's p orbital along the axis of Vzz holds 0.60 electrons, and the two across it 0.60 each on average. These counts move charge from anions to cations, so they compare only between sites with like neighbours, and to about 0.03 electron. In our tests an imbalance of under 0.2 electron followed the gradient poorly.", "Where the asymmetry is near 1, Vzz's sign and axis say little."]}, "run_times": {"this_property": ["r²SCAN+rVV10 single point with electric field gradients (20 atoms, 72 k-points, 800 eV cutoff): 19 s on 16 vCPUs (AMD EPYC).", "r²SCAN+rVV10 single point (20 atoms, 72 k-points): 15 s on 16 vCPUs (Intel Xeon).", "Together these used 9.1 vCPU-minutes."]}}